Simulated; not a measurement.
{"formula": "Hf3TiN4", "space_group": "R-3m", "property": "orbital make-up of the electronic states", "method": {"name": "r²SCAN, with Löwdin's projections of the states", "program": "our DFT code", "known_error": "In our tests on 61 crystals, our DFT code and VASP agreed within 0.05 eV on a centre and 1 point on a share nine times in ten, but another choice of orbitals often changes a share by 10 to 60% of itself, and typically moves a centre by 0.1 eV, or by 0.3 for an early metal's d and 0.7 for a metal's p."}, "notes": ["Our DFT code projects the states on free atoms' orbitals, made orthogonal by Löwdin's method, and our own script averages over energy, so counts and shares are approximate.", "A shell's centre is the mean energy of the middle 80% of its filled states, over all its element's atoms, and its marks are the means around their 10% and 90% points. Its count includes its share of the bonds, so a formally empty shell has one too.", "What a shell has below the lowest energy that is counted, as in the 2s bands of N, O and F, is left out, so its count can be short.", "Energies are from the Fermi level, and states are counted down to −12 eV. A shell may have gaps between its marks, so its centre is a mean and needn't be a level. Weight in a distant band can pull a mark far out, and the centre too.", "Densities of states are of both spins, and are converged to about 5%, except beside narrow peaks and in dips. Those at the Fermi level are averaged over about 0.1 eV, so beside a steep edge they take in its tail.", "The rest of the states lies in shells that aren't named, such as most elements' outer s, or in no orbital, as between the atoms. Most metals' empty p shells aren't projected on, so their neighbours' counts and shares take in part of that weight.", "These states are calculated without spin–orbit coupling, which would split Hf 5d."], "structure": {"cell": {"a": 3.161, "c": 30.784}, "sites": [["Hf", "3a", 0, 0, 0], ["Hf", "6c", 0, 0, 0.2471], ["Ti", "3b", 0, 0, 0.5], ["N", "6c", 0, 0, 0.1274], ["N", "6c", 0, 0, 0.3764]], "relaxed_in": "r²SCAN", "starting_structure": "a calculated one from the Alexandria database"}, "values": {"filled_shells": {"Hf 5d": {"electrons_per_atom": 2.4, "centre_eV": -4.91, "lower_mark_eV": -7.7, "upper_mark_eV": -0.7}, "Ti 3d": {"electrons_per_atom": 2.5, "centre_eV": -3.48, "lower_mark_eV": -6.6, "upper_mark_eV": -0.3}, "N 2p": {"electrons_per_atom": 4.2, "centre_eV": -5.8, "lower_mark_eV": -7.6, "upper_mark_eV": -4.0}}, "states_at_the_fermi_level_per_eV_per_atom": 0.32, "mean_states_per_eV_per_atom_in_ranges_from_the_fermi_level": {"−1.5 to 0 eV": 0.24, "−0.3 to 0 eV": 0.31, "0 to 0.3 eV": 0.33, "0 to 1.5 eV": 0.46}, "shares_at_the_fermi_level_percent": {"Hf 5d": 46, "Ti 3d": 35, "N 2p": 15, "the rest": 4}, "states_at_the_fermi_level_per_eV_per_atom_of_its_element": {"Hf 5d": 0.39, "Ti 3d": 0.9, "N 2p": 0.097}}, "ground_state": {"method": "r²SCAN", "program": "our DFT code", "energy_above_hull_meV_per_atom": 43, "magnetic_order": "none"}, "notes_on_the_results": {"notes": ["Within 1.5 eV of the Fermi level the density of states, per eV and atom and averaged over about 0.1 eV, is highest (0.80) at the upper end of that range. Within 1.5 eV of the Fermi level it is lowest (0.15) at the lower end of that range."]}, "run_times": {"this_property": ["Our DFT code, r²SCAN single point with density of states (8 atoms, 13×13×13 k-mesh, 24×24×24 k-mesh for the density of states): 35 s on 16 vCPUs (AMD EPYC)."]}}